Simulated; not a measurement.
{"formula": "Sc4InC2Sb", "space_group": "P-6m2", "property": "Mössbauer parameters", "of": {"nucleus": "121Sb"}, "method": {"name": "r²SCAN", "program": "dft", "known_error": "In our tests its isomer shifts missed 16 measured ones by 0.5 mm/s on average, and its quadrupole couplings missed 83 measured ones of various elements, three of them Sb's, by 10% in the median."}, "notes": ["The parameters are for atoms at rest. Velocities are for the γ ray of 37.13 keV. The coupling is eQVzz, for the ground level's tabulated quadrupole moment Q of −543 mb (Stone, IAEA, INDC(NDS)-0833, 2021).", "The isomer shift is against InSb, from the density at the nucleus by a straight line that is fitted to the measured shifts of 16 sites. In our tests that line put InSb itself at +0.47 mm/s, and not at zero. How well it ranks similar crystals hasn't been tested.", "Spin–orbit coupling is left out, which can move the gradients at and beside In and Sb. In our tests it moved some heavy elements' by next to nothing, and Bi's in Bi₂Se₃ by over half."], "values": {"sites": {"Sb": {"isomer_shift_mm_per_s": -0.74, "quadrupole_coupling_mm_per_s": 15.37, "Vzz_1e21_V_per_m2": -35.1, "asymmetry": 0, "Vzz_axis": "along c"}}}, "structure": {"cell": {"a": 3.384, "c": 14.747}, "sites": [["Sc", "2g", 0, 0, 0.3372], ["Sc", "2h", "1/3", "2/3", 0.1731], ["In", "1a", 0, 0, 0], ["C", "2i", "2/3", "1/3", 0.2579], ["Sb", "1d", "1/3", "2/3", 0.5]], "relaxed_in": "r²SCAN", "starting_structure": "a calculated one from the Open Quantum Materials Database"}, "ground_state": {"method": "r²SCAN", "program": "dft", "energy_above_hull_meV_per_atom": 12, "magnetic_order": "none"}, "notes_on_the_results": {"notes": ["By Löwdin's projections, Sb's valence shell holds 1.69 s and 3.67 p electrons, of which the p orbital along the axis of Vzz holds 1.47 electrons, and the two across it 1.10 each on average. These counts move charge from anions to cations, so they compare only between sites with like neighbours, and to about 0.03 electron. In our tests such counts followed large changes of a gradient, but not always those of about 10%. In a few test crystals an s electron was worth about −19 mm/s of shift, and a p electron +1."]}, "run_times": {"this_property": ["r²SCAN single point with electric field gradients (8 atoms, 3,456 k-points): 14 s on 16 vCPUs (AMD EPYC).", "r²SCAN single point with electric field gradients (8 atoms, 1,805 k-points): 26 s on 4 vCPUs (AMD EPYC).", "r²SCAN single point (8 atoms, 900 k-points): 27 s on 4 vCPUs (AMD EPYC).", "Together these used 7.3 vCPU-minutes."]}}